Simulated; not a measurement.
{"formula": "WSe2", "space_group": "P6_3/mmc", "property": "Raman spectrum", "method": {"name": "harmonic modes at Γ, from force constants by displacements in r²SCAN+rVV10, and Born charges and Raman tensors by perturbation theory in r²SCAN, with Placzek's formula for a powder's areas at 532 nm and 300 K, off resonance", "program": "The DFT code, with our own scripts for the modes, their symmetries and their areas", "known_error": "In our tests on 40 insulators, half of 110 measured Raman lines were met within 1.4%, and nine in ten within 7%; the line of largest area was the one that is measured strongest in 8 of 10 crystals (whose spectra we took from memory), and no efficiency was set against a measured one."}, "notes": ["Strongest means of largest area. Widths aren't calculated, and a narrow line may stand taller.", "The values leave out spin–orbit coupling.", "The remaining notes are on the crystal's structure and ground state.", "The gap in r²SCAN+rVV10 is typically 20 to 30% too narrow, by our tests."], "caution": "Some of these results are doubtful; see the notes after them.", "structure": {"cell": {"a": 3.3, "c": 13.15}, "sites": [["W", "2c", "1/3", "2/3", 0.25], ["Se", "4f", "1/3", "2/3", 0.6233]], "relaxed_in": "r²SCAN+rVV10", "starting_structure": "a measured one from the Crystallography Open Database"}, "values": {"lines_allowed_by_symmetry": 4, "strongest_line_cm-1": 255, "strongest_line_percent_of_area": 73, "strongest_line_efficiency_1e-9_per_cm_per_sr": 2800, "total_efficiency_1e-9_per_cm_per_sr": 3900, "lines": [{"frequency_cm-1": 22, "symmetry": "E2g", "area_percent_of_strongest": null, "kinetic_energy_and_motion": "W 54%, Se 46%"}, {"frequency_cm-1": 176, "symmetry": "E1g", "area_percent_of_strongest": "<1", "kinetic_energy_and_motion": "Se 100%"}, {"frequency_cm-1": 248, "symmetry": "E2g", "area_percent_of_strongest": 37, "kinetic_energy_and_motion": "Se 54%, W 46%; stretches W–Se"}, {"frequency_cm-1": 255, "symmetry": "A1g", "area_percent_of_strongest": 100, "kinetic_energy_and_motion": "Se 100%"}], "optical_modes_by_where_symmetry_allows_them": {"Raman": "A1g + E1g + 2E2g", "infrared": "A2u + E1u", "neither Raman nor infrared": "2B1g + B2u + E2u"}, "mean_electronic_permittivity": 11.73}, "measured": ["The measured highest Raman-active phonon that isn't an LO mode is about 310 cm⁻¹, by Raman scattering, on a bulk crystal (Luo et al., Physical Review B, 2013).", "A measured frequency includes anharmonicity, which a harmonic one leaves out, and a mode that the measurement doesn't see can lie higher."], "ground_state": {"method": "r²SCAN+rVV10", "program": "dft", "energy_above_hull_meV_per_atom": 0, "magnetic_order": "none"}, "notes_on_the_results": {"notes": ["Its lines under 50 cm⁻¹ aren't counted among the strongest, in the shares or in the efficiencies. They lie close to the laser's own line, and their areas go nearly as the inverse square of an unsure frequency. As calculated, and in percent of the strongest line above 50 cm⁻¹, the area is 11 at 22 cm⁻¹.", "This crystal's measured lines, matched by symmetry and order, are from Blaga et al. (PMC11325308; at 300 K).", "With a least direct gap of only 1.61 eV in r²SCAN+rVV10, the Raman strengths are rough, and in our test a gap of 1.2 eV gave ZnO the wrong strongest line. They grow fast as a gap narrows, so any error in the gap shows in them, and a laser of 2.33 eV that is near the real gap, or above it, gives other strengths, by resonance.", "A separate calculation of its harmonic spectrum, by frozen waves, found no imaginary mode at its own wavevectors."]}, "run_times": {"this_property": ["r²SCAN+rVV10 finite-difference Γ-point phonons with their ground state (6 atoms, 128 k-points): 44 s on 16 vCPUs (AMD EPYC).", "r²SCAN DFPT permittivity and Born charges with their ground state (6 atoms, 128 k-points, 128-point k-mesh for the field's response in a reduced basis): 79 s on 4 vCPUs (AMD EPYC).", "r²SCAN DFPT Raman tensors and χ⁽²⁾ with their ground state (6 atoms, 98 k-points, 576-point k-mesh for the field's response in a reduced basis): 6.0 min on 16 vCPUs (AMD EPYC).", "Together these used 1.9 vCPU-hours."]}}